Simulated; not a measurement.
{"formula": "Mg(HSO4)2", "space_group": "P2_1/c", "property": "elastic stiffness", "method": {"name": "r²SCAN, from the stresses under strains of about 1% with the atoms relaxed, at 0 K", "program": "dft", "known_error": "In our tests of r²SCAN on semiconductors and insulators without moments, the bulk modulus was typically 6% from the measured one (167 crystals), and the shear modulus 4%, mostly too high (57)."}, "notes": ["The constants are the independent ones, in Voigt's notation, with x along a and y in the plane of a and b.", "The first three moduli are a polycrystal's, as Hill's means of Reuss's and Voigt's bounds, and they give the sound speeds and the Debye temperature. The hydrostatic bulk modulus is a single crystal's, in the limit of zero pressure. The minimum conductivity is Cahill's estimate of what vibrations alone would carry in the same solid fully disordered, at high temperature, and isn't the crystal's.", "An elastically stable crystal can still have unstable vibrations.", "The remaining notes are on the crystal's structure and ground state.", "The gap in r²SCAN is typically 20 to 30% too narrow, by our tests."], "values": {"bulk_modulus_GPa": 37.3, "shear_modulus_GPa": 25.1, "young_modulus_GPa": 61.4, "poisson_ratio": 0.23, "elastically_stable": true, "elastic_constants_GPa": {"C11": 71.7, "C12": 34.3, "C13": 11.0, "C22": 113, "C23": 30.0, "C33": 44.0, "C44": 27.2, "C55": 20.0, "C66": 34.6, "C15": 4.8, "C25": 4.7, "C35": -3.1, "C46": 1.1}, "density_g_per_cm3": 2.48, "hydrostatic_bulk_modulus_GPa": 32.3, "bulk_modulus_bounds_GPa": [32.3, 42.2], "shear_modulus_bounds_GPa": [23.5, 26.6], "universal_anisotropy_index": 0.95, "bulk_over_shear_modulus": 1.49, "young_moduli_along_x_y_z_GPa": [60.5, 81.2, 35.0], "linear_compressibilities_along_x_y_z_per_TPa": [10.7, 0.3, 19.9], "longitudinal_sound_speed_km_per_s": 5.34, "transverse_sound_speed_km_per_s": 3.18, "mean_sound_speed_km_per_s": 3.52, "debye_temperature_K": 468, "minimum_lattice_thermal_conductivity_W_per_m_K": 1.3}, "structure": {"cell": {"a": 4.936, "b": 8.269, "c": 8.075, "beta": 117.33}, "sites": [["Mg", "2a", 0, 0, 0], ["H", "4e", 0.4295, -0.0213, 0.6432], ["S", "4e", 0.3333, 0.1758, 0.772], ["O", "4e", 0.0848, 0.1182, 0.8048], ["O", "4e", 0.2914, 0.1551, 0.2111], ["O", "4e", 0.3217, 0.0831, 0.6004], ["O", "4e", 0.3679, 0.6502, 0.5701]], "relaxed_in": "r²SCAN", "starting_structure": "a measured one from the Crystallography Open Database"}, "ground_state": {"method": "r²SCAN", "program": "dft", "energy_above_hull_meV_per_atom": 0, "magnetic_order": "none"}, "run_times": {"this_property": ["r²SCAN relaxation in a fixed cell for the elastic constants, 9 runs (26 atoms, 72 k-points): from 9 s (1 step) to 33 s (8 steps) on 16 vCPUs (AMD EPYC), summing to 3.2 min."]}}